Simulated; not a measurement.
{"formula": "TlMnBr2Cl", "space_group": "P4/mmm", "property": "band gap", "method": {"name": "HSE06, without phonons or spin–orbit coupling, but for the values that name the coupling", "program": "dft", "known_error": "In our tests on 44 magnetic insulators of 3d metals, HSE06 missed the measured gap, mostly an edge of absorption, by 0.7 eV on average, and was usually too wide."}, "notes": ["Whether the gap is direct is judged in the zone of the magnetic cell, which is twice as large as the crystal's primitive cell and folds its bands.", "Excitations within a partly filled d shell can absorb light far below this gap.", "That is with the moments along c, and is only an estimate, since a magnet's band edges may be other states in the two methods.", "The remaining notes are on the crystal's structure and ground state.", "r²SCAN+U+rVV10 can choose the wrong magnetic order, or give one to a crystal that really has none."], "structure": {"cell": {"a": 5.319, "c": 4.907}, "sites": [["Tl", "1a", 0, 0, 0], ["Mn", "1d", 0.5, 0.5, 0.5], ["Br", "2e", 0, 0.5, 0.5], ["Cl", "1c", 0.5, 0.5, 0]], "relaxed_in": "r²SCAN+U+rVV10 (U = 1.7 eV on Mn)", "starting_structure": "a calculated one from the Alexandria database"}, "values": {"band_gap_eV": 4.26, "gap_type": "indirect", "least_direct_gap_eV": 4.39, "band_gap_with_spin_orbit_eV": 3.88, "sizes_of_the_largest_moments_within_atomic_spheres_μB": {"Mn": 4.4}}, "ground_state": {"method": "r²SCAN+U+rVV10", "program": "dft", "energy_above_hull_meV_per_atom": 41, "band_gap_eV": 3.65, "band_gap_with_spin_orbit_eV": 3.28, "magnetic_order": "antiferromagnetic"}, "notes_on_the_results": {"notes": ["The gap with spin–orbit coupling is HSE06's, less the 0.38 eV that the coupling takes from the gap in r²SCAN+U+rVV10 on this structure."]}, "run_times": {"this_property": ["HSE06 single point with band energies (10 atoms, 3×3×3 k-mesh, bands at 4 k-points, spin-polarised): 29 s on 16 vCPUs (Intel Xeon)."]}}